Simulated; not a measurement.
{"formula": "FeNiIr2", "space_group": "P4/mmm", "property": "magnetic ground state among collinear orders", "method": {"name": "r²SCAN", "program": "dft", "known_error": "On metals of V to Ni other than oxides and halides in our tests, it told rightly whether a magnet has a net moment or is an antiferromagnet in 82 of 96, made strong magnets' net moments 14% too large on average, and gave moments to 13 of 22 that have no magnetic order. Its competing phases and elements may have used any of our builds. Put on one zero, their energies agreed within 0.13 meV per atom in nine of ten, but about one magnetic run in fifty ended in another state."}, "notes": ["The moments are spins alone, and a site's is that within a sphere whose radius is about 0.4 of its atom's shortest bond.", "The values with spin–orbit coupling rest on a further run, with no atom moved and the spins started along c. All the others leave it out.", "r²SCAN puts the magnetic metals Cr, Fe and Co too low in energy beside many of their compounds, so one that has been made can seem unstable, most of all where that element is among its competing phases.", "Plain r²SCAN's moments in the antiferromagnetic metals that we tested were about right where the measured ones are large, but 1 to 2 μB too high where those are about 2 μB or less. Plain r²SCAN also gives moments, small or large, to many metals that have no magnetic order."], "caution": "Some of these results are doubtful; see the notes after them.", "structure": {"cell": {"a": 3.823, "c": 3.511}, "sites": [["Fe", "1a", 0, 0, 0], ["Ni", "1c", 0.5, 0.5, 0], ["Ir", "2e", 0, 0.5, 0.5]], "relaxed_in": "r²SCAN", "starting_structure": "a calculated one from the Alexandria database"}, "values": {"magnetic_order": "antiferromagnetic", "kind_of_order_is_decided_in_this_method": true, "net_moment_μB_per_formula_unit": 0.0, "site_moments_μB": {"Fe": [3.23, -3.23]}, "with_spin_orbit": {"sizes_of_spin_moments_μB": {"Fe": 3.21}}, "without_it_on_the_same_k_points": {"sizes_of_spin_moments_μB": {"Fe": 3.23}}, "list_of_orders": [{"order": "the ground state's order (spins opposed in none of the Fe–Fe pairs at 3.57 Å and all at 3.80 Å)", "energy_meV_per_magnetic_atom": -144}, {"order": "spins opposed in all of the Fe–Fe pairs at 3.57 Å and none at 3.80 Å", "energy_meV_per_magnetic_atom": -76}, {"order": "spins opposed in none of the Fe–Fe pairs at 3.57 Å and half at 3.80 Å", "energy_meV_per_magnetic_atom": -61}, {"order": "spins opposed in all of the Fe–Fe pairs at 3.57 Å and half at 3.80 Å", "energy_meV_per_magnetic_atom": -31}, {"order": "parallel spins", "energy_meV_per_magnetic_atom": 0}]}, "ground_state": {"method": "r²SCAN", "program": "dft", "energy_above_hull_meV_per_atom": 18}, "notes_on_the_results": {"notes": ["By their coarse meshes of k-points, the list's energies can be several meV off.", "Spins are parallel out to 3.51 Å, and opposed in all of the Fe–Fe pairs at 3.82 Å and in all at 5.19 Å. The spins form alternating (110) layers, 2.7 Å apart.", "This is the lowest state found from eight collinear starts. The list's distances and energies, per Fe, are from rougher runs with fewer k-points, on the structure relaxed from parallel spins. With the two compared states relaxed and with the full k-points, this state lies 151 meV per Fe below parallel spins. The list leaves out further states, from +128 up."]}}